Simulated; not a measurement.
{"formula": "LiAg2VO4", "space_group": "I-4", "property": "orbital make-up of the electronic states", "method": {"name": "r²SCAN, with Löwdin's projections of the states", "program": "our DFT code", "known_error": "In our tests on 61 crystals, our DFT code and VASP agreed within 0.05 eV on a centre and 1 point on a share nine times in ten, but another choice of orbitals often changes a share by 10 to 60% of itself, and typically moves a centre by 0.1 eV, or by 0.3 for an early metal's d and 0.7 for a metal's p."}, "notes": ["Our DFT code projects the states on free atoms' orbitals, made orthogonal by Löwdin's method, and our own script averages over energy, so counts and shares are approximate.", "A shell's centre is the mean energy of the middle 80% of its filled states, over all its element's atoms, and its marks are the means around their 10% and 90% points. Its count includes its share of the bonds, so a formally empty shell has one too.", "What a shell has below the lowest energy that is counted, as in the 2s bands of N, O and F, is left out, so its count can be short.", "Energies are from the valence-band top, and states are counted down to −12 eV. A shell may have gaps between its marks, so its centre is a mean and needn't be a level. Weight in a distant band can pull a mark far out, and the centre too.", "The shares of the highest filled and the lowest empty state are means over any states that are degenerate with them. Those within 0.3 eV can differ, since a flatter band nearby can outweigh that state.", "The remaining notes are on the crystal's structure and ground state.", "r²SCAN puts Cu's and Ag's filled d levels too high, so such a compound's gap is typically 0.8 to 1.5 eV too narrow, and can close."], "caution": "Some of these results are doubtful; see the notes after them.", "structure": {"cell": {"a": 4.959, "c": 8.542}, "sites": [["Li", "2a", 0, 0, 0], ["Ag", "2b", 0, 0, 0.5], ["Ag", "2c", 0, 0.5, 0.25], ["V", "2d", 0, 0.5, 0.75], ["O", "8g", 0.1636, 0.268, 0.866]], "relaxed_in": "r²SCAN", "starting_structure": "a calculated one from the Alexandria database"}, "values": {"filled_shells": {"Ag 4d": {"electrons_per_atom": 9.9, "centre_eV": -1.86, "lower_mark_eV": -3.8, "upper_mark_eV": -0.5}, "V 3d": {"electrons_per_atom": 3.0, "centre_eV": -3.94, "lower_mark_eV": -4.8, "upper_mark_eV": -1.3}, "O 2p": {"electrons_per_atom": 4.9, "centre_eV": -3.19, "lower_mark_eV": -4.7, "upper_mark_eV": -0.7}}, "shares_within_0.3_eV_of_the_valence_band_top_percent": {"Ag 4d": 53, "O 2p": 43, "V 3d": 1, "the rest": 2}, "shares_within_0.3_eV_of_the_conduction_band_bottom_percent": {"O 2p": 9, "V 3d": 6, "Ag 4d": 1, "the rest": 83}, "shares_of_the_highest_filled_state_percent": {"Ag 4d": 51, "O 2p": 46, "V 3d": 2, "the rest": 1}, "shares_of_the_lowest_empty_state_percent": {"O 2p": 10, "V 3d": 3, "Ag 4d": 1, "the rest": 86}}, "ground_state": {"method": "r²SCAN", "program": "our DFT code", "energy_above_hull_meV_per_atom": 10, "magnetic_order": "none"}, "notes_on_the_results": {"notes": ["The rest of the states lies in shells that aren't named, such as most elements' outer s, or in no orbital, as between the atoms. At the conduction-band bottom it is so large that the named shells are a poor description. Most metals' empty p shells aren't projected on, so their neighbours' counts and shares take in part of that weight."]}, "run_times": {"this_property": ["Our DFT code, r²SCAN single point with density of states (8 atoms, 6×6×6 k-mesh, 13×13×13 k-mesh for the density of states): 15 s on 16 vCPUs (AMD EPYC)."]}}